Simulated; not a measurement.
{"formula": "Zr3Ir2Sn3", "space_group": "P-62m", "property": "relaxed structure and formation energy", "method": {"name": "r²SCAN", "program": "dft", "known_error": "On alloys and other crystals with few anions or none in our tests, it missed measured formation enthalpies by 0.05 eV per atom and volumes by 1.5% on average. Its competing phases and elements may have used any of our builds. Put on one zero, their energies agreed within 0.13 meV per atom in nine of ten, but about one magnetic run in fifty ended in another state."}, "notes": ["A learned potential took the relaxation's first steps, and DFT finished it. No distortion of lower symmetry was looked for, except any that an order of spins or orbitals brings, so the crystal may be unstable against one.", "The values with spin–orbit coupling rest on a further run, with no atom moved. All the others leave it out.", "The hull is built from a list of measured and predicted phases of these elements, in the same method. Most of those were relaxed by a learned potential and then loosely by DFT, which in a few left the potential's cell as it was.", "In our tests the cohesive energies of 22 transition metals missed by 0.4 eV per atom on average, and a compound carries its elements' errors in proportion.", "The states at the Fermi level are averaged over about 0.1 eV.", "The formation energy is relative to ω-Zr (lower in r²SCAN than its usual form), fcc Ir and grey Sn.", "Our list of phases has no other structure of this formula, so none was compared.", "r²SCAN puts grey tin, the reference for Sn, about 0.1 eV per atom too far below white tin, the metal (against the real difference in Mehl et al., arXiv:2010.07168). So a metal's formation energy can be about 0.1 eV too high for each Sn atom, as our fit to measured intermetallics also finds, with a wide scatter. That changes its energy above the hull only where elemental Sn is a competing phase."], "values": {"formation_energy_eV_per_atom": -0.679, "energy_above_hull_meV_per_atom": 94, "cohesive_energy_eV_per_atom": 5.82, "band_gap_eV": 0.0, "states_at_fermi_level_per_eV_per_atom": 0.58, "unenhanced_sommerfeld_coefficient_mJ_per_K2_per_mol_of_atoms": 1.38, "density_g_per_cm3": 10.4, "volume_Å3_per_atom": 20.24, "magnetic_order": "none", "formation_energy_with_spin_orbit_eV_per_atom": -0.672, "band_gap_with_spin_orbit_eV": 0.0, "states_at_fermi_level_with_spin_orbit_per_eV_per_atom": 0.58, "dimensions_of_bonding": 3, "is_polar": false, "nearest_neighbours_Å": {"Zr–Ir": 2.85, "Ir–Sn": 2.88}, "neighbours": {"Zr": "4 Ir at 2.85 Å, 6 Sn (4 at 3.08 and 2 at 3.14 Å) and 2 Zr at 3.24 Å", "Ir": "6 Zr at 2.85 Å, 3 Sn at 2.88 Å and 2 Ir at 3.24 Å", "Sn": "2 Ir at 2.88 Å, 6 Zr (4 at 3.08 and 2 at 3.14 Å) and 4 Sn (2 at 3.24 and 2 at 3.33 Å)"}, "lowest_mixture_of_other_formulas": [{"formula": "ZrIrSn", "space_group": "P-62c", "share_of_atoms": 0.75, "formation_energy_eV_per_atom": -0.832, "structure_is_from": "the Materials Project"}, {"formula": "Zr5Sn4", "space_group": "P6_3/mcm", "share_of_atoms": 0.188, "formation_energy_eV_per_atom": -0.65, "structure_is_from": "the Materials Project"}, {"formula": "ZrSn2", "space_group": "Fddd", "share_of_atoms": 0.062, "formation_energy_eV_per_atom": -0.434, "structure_is_from": "the Materials Project"}], "energy_above_that_mixture_meV_per_atom": 94}, "structure": {"cell": {"a": 7.592, "c": 3.243}, "sites": [["Zr", "3f", 0.3924, 0, 0], ["Ir", "2d", "1/3", "2/3", 0.5], ["Sn", "3g", 0.7468, 0, 0.5]], "relaxed_in": "r²SCAN", "before_relaxation": {"source": "a calculated one from the Alexandria database", "space_group": "P-62m", "cell": {"a": 7.583, "c": 3.312}, "sites": [["Zr", "3f", 0.3951, 0, 0], ["Ir", "2d", "1/3", "2/3", 0.5], ["Sn", "3g", 0.7483, 0, 0.5]]}}, "notes_on_the_results": {"notes": ["No lower state came from starting with parallel or opposed spins."]}, "run_times": {"relaxation_and_ground_state": ["The learned potential PET-MAD, first guess at the structure, which DFT may not use (8 atoms): 10 s on 4 vCPUs (AMD EPYC).", "r²SCAN single point, 11 runs: from 9 s (8 atoms, 275 k-points, light settings) to 68 s (16 atoms, 150 k-points, spin-polarised, light settings) on 4 vCPUs (Intel Xeon), summing to 5.3 min.", "r²SCAN single point (16 atoms, 198 k-points, spin-polarised, light settings): 18 s on 16 vCPUs (AMD EPYC).", "r²SCAN relaxation (8 atoms, 300 k-points, 6 steps): 30 s on 4 vCPUs (Intel Xeon).", "r²SCAN relaxation (8 atoms, 735 k-points, 6 steps): 12 s on 16 vCPUs (AMD EPYC).", "r²SCAN single point with band energies (8 atoms, 324 k-points, bands at 144 k-points): 53 s on 4 vCPUs (Intel Xeon).", "r²SCAN single point with density of states (8 atoms, 144 k-points, 1,152-point k-mesh for the density of states): 33 s on 4 vCPUs (Intel Xeon).", "r²SCAN+SOC single point with density of states (8 atoms, 144 k-points, 1,152-point k-mesh for the density of states): 41 s on 16 vCPUs (Intel Xeon).", "Together these used 48 vCPU-minutes."]}}